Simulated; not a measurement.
{"formula": "Ba5In2Bi5", "space_group": "C2/m", "property": "vacancy", "of": {"defect": "In vacancy", "charge": 0}, "method": {"name": "r²SCAN+rVV10 supercell, relaxed in a fixed cell", "program": "dft", "known_error": "In 25 pure metals the vacancy's energy was 0.3 eV from the measured one on average and up to 1.1 eV off; no alloy or metallic compound was checked, and of magnetic compounds only two oxides, whose O vacancies were 0.3 and 0.9 eV too high."}, "notes": ["It is in a supercell of 48 atoms that repeats every 9.9 Å.", "Its cell was run without spin, so no moment was looked for.", "The values leave out spin–orbit coupling."], "values": {"formation_energy_with_its_atom_put_in_its_element_eV": -0.3, "the_same_with_no_atom_moved_eV": 0.1, "element_as": "fcc In (space group Fm-3m)", "change_of_net_moment_muB": null}, "structure": {"cell": {"a": 17.748, "b": 4.96, "c": 13.604, "beta": 128.53}, "sites": [["Ba", "2a", 0, 0, 0], ["Ba", "4i", 0.3141, 0, 0.4072], ["Ba", "4i", 0.3776, 0, 0.1824], ["In", "4i", 0.4105, 0, 0.7789], ["Bi", "2c", 0, 0, 0.5], ["Bi", "4i", 0.0831, 0, 0.3429], ["Bi", "4i", 0.2909, 0, 0.8603]], "relaxed_in": "r²SCAN+rVV10", "starting_structure": "a calculated one from the Alexandria database"}, "ground_state": {"method": "r²SCAN+rVV10", "program": "dft", "energy_above_hull_meV_per_atom": 90, "magnetic_order": "none"}, "notes_on_the_results": {"notes": ["Since its energy is below zero, the perfect crystal would give up some In to the element.", "Relaxing moves the nearest atoms: 3 Bi by between 0.13 Å inwards and 0.04 Å outwards; 3 Ba by between 0.22 Å inwards and 0.05 Å outwards. The distances that shorten by 0.4 Å or more, to under 3.6 Å, are 1 Ba–In from 4.21 to 3.42 Å and 2 Ba–In from 3.98 to 3.45 Å. One further In atom moves by 1.0 Å.", "A learned potential (PET-OMat) gave DFT its first guess. It also pushed the atoms around this vacancy to look for other minima, and the lowest that it reached in that way led DFT to the form that counts. Such a search can miss a still lower one. Also relaxed: the same site from its first guess, at the same energy (its largest move is Ba's 0.19 Å).", "The remaining notes are on the crystal's structure and ground state.", "Spin–orbit coupling takes the ground state's density of states at the Fermi level from 0.31 to 0.39 per eV per atom."]}, "run_times": {"this_property": ["The learned potential PET-OMat, relaxations of a supercell with a vacancy (47 atoms, 1 defect position): 40 s on 16 vCPUs (AMD EPYC).", "r²SCAN+rVV10 relaxation in a fixed cell, 3 runs (12 k-points): from 10 min (48 atoms, 5 steps) to 13 min (47 atoms, 6 steps) on 16 vCPUs (Intel Xeon), summing to 36 min.", "r²SCAN+rVV10 single point, 5 runs: from 33 s (12 atoms, 320 k-points) to 8.3 min (47 atoms, 80 k-points) on 16 vCPUs, summing to 25 min.", "r²SCAN+rVV10 single point (12 atoms, 48 k-points): 52 s on 4 vCPUs (Intel Xeon).", "Together these used 16 vCPU-hours.", "Its runs, timed or not, include those on the perfect crystal, but not any shared ones behind its element's energy."]}}